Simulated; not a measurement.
{"formula": "Er2Cu2In", "space_group": "P4/mbm", "property": "orbital make-up of the electronic states", "method": {"name": "r²SCAN, with Löwdin's projections of the states", "program": "our DFT code", "known_error": "In our tests on 61 crystals, our DFT code and VASP agreed within 0.05 eV on a centre and 1 point on a share nine times in ten, but another choice of orbitals often changes a share by 10 to 60% of itself, and typically moves a centre by 0.1 eV, or by 0.3 for an early metal's d and 0.7 for a metal's p."}, "notes": ["Our DFT code projects the states on free atoms' orbitals, made orthogonal by Löwdin's method, and our own script averages over energy, so counts and shares are approximate.", "A shell's centre is the mean energy of the middle 80% of its filled states, over all its element's atoms, and its marks are the means around their 10% and 90% points. Its count includes its share of the bonds, so a formally empty shell has one too.", "Energies are from the Fermi level, and states are counted down to −12 eV, or −17 for Er 5d, In 5s and In 5p. A shell may have gaps between its marks, so its centre is a mean and needn't be a level. Weight in a distant band can pull a mark far out, and the centre too.", "Densities of states are of both spins, and are converged to about 5%, except beside narrow peaks and in dips. Those at the Fermi level are averaged over about 0.1 eV, so beside a steep edge they take in its tail.", "The rest of the states lies in shells that aren't named, such as most elements' outer s, or in no orbital, as between the atoms. Most metals' empty p shells aren't projected on, so their neighbours' counts and shares take in part of that weight.", "The d shell of Er is wide enough to take in part of the neighbours' states, so its weight in the filled states and at the Fermi level can be too high.", "These states are calculated without spin–orbit coupling, which would split In 5p.", "The remaining notes are on the crystal's structure and ground state.", "Er is calculated as trivalent, with its 4f electrons held in the core, so their moment and levels are left out. Its PAW file is pslibrary's, regenerated with an added f projector that was set by agreement with VASP."], "structure": {"cell": {"a": 7.424, "c": 3.675}, "sites": [["Er", "4g", 0.1716, 0.6716, 0], ["Cu", "4h", 0.3795, 0.8795, 0.5], ["In", "2b", 0, 0, 0.5]], "relaxed_in": "r²SCAN", "starting_structure": "a calculated one from the Materials Project"}, "values": {"filled_shells": {"Er 5d": {"electrons_per_atom": 2.2, "centre_eV": -2.21, "lower_mark_eV": -5.0, "upper_mark_eV": -0.2}, "Cu 3d": {"electrons_per_atom": 9.7, "centre_eV": -3.43, "lower_mark_eV": -4.0, "upper_mark_eV": -2.8}, "In 5s": {"electrons_per_atom": 1.2, "centre_eV": -5.84, "lower_mark_eV": -7.5, "upper_mark_eV": -2.4}, "In 5p": {"electrons_per_atom": 2.5, "centre_eV": -2.25, "lower_mark_eV": -5.2, "upper_mark_eV": -0.4}}, "states_at_the_fermi_level_per_eV_per_atom": 0.76, "mean_states_per_eV_per_atom_in_ranges_from_the_fermi_level": {"−1.5 to 0 eV": 0.54, "−0.3 to 0 eV": 0.69, "0 to 0.3 eV": 0.61, "0 to 1.5 eV": 0.56}, "shares_at_the_fermi_level_percent": {"Er 5d": 59, "In 5p": 13, "Cu 3d": 5, "In 5s": 1, "the rest": 22}, "states_at_the_fermi_level_per_eV_per_atom_of_its_element": {"Er 5d": 1.13, "Cu 3d": 0.095, "In 5s": 0.021, "In 5p": 0.51}}, "ground_state": {"method": "r²SCAN", "program": "our DFT code", "energy_above_hull_meV_per_atom": 0, "magnetic_order_without_4f_moments": "none"}, "notes_on_the_results": {"notes": ["Within 1.5 eV of the Fermi level the density of states, per eV and atom and averaged over about 0.1 eV, is highest (0.76) at the Fermi level. Within 1.5 eV of the Fermi level it is lowest (0.36) at −1.35 eV."]}, "run_times": {"this_property": ["Our DFT code, r²SCAN single point with density of states (10 atoms, 250 k-points, 1,458-point k-mesh for the density of states): 20 s on 16 vCPUs (AMD EPYC)."]}}